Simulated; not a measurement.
{"formula": "Zr3Mn2Ag", "space_group": "P4/mmm", "property": "electric field gradients and quadrupole couplings", "method": {"name": "r²SCAN", "program": "dft", "known_error": "In our tests on 74 crystals, none a known magnet or with a U, 83 quadrupole couplings lay typically 10% from the measured ones, but small ones can be far off, and in four salts with nearly degenerate d orbitals Fe's Mössbauer splittings were mostly 1.6 to 3 times too large."}, "notes": ["The gradients are for atoms at rest. Vzz is the tensor's principal value of largest size. A coupling is the size of eQVzz/h, for the isotope's tabulated quadrupole moment Q (Stone, IAEA, INDC(NDS)-0833, 2021). A site's number counts its element's sites in the structure's order.", "The gradients are those of the magnetic state, whose order, uneven filling of the orbitals or slight distortion can give a site a gradient or an asymmetry that the structure's symmetry forbids. Where it makes a site's atoms differ, the largest is given. An NQR line leaves out the hyperfine field of that order, which would split it.", "The remaining notes are on the crystal's structure and ground state.", "r²SCAN can give a metal moments that are too large, or that the real one lacks, and can choose the wrong order.", "r²SCAN's large moments on Mn made several metals' volumes over 5% too large in our tests."], "caution": "Some of these results are doubtful; see the notes after them.", "values": {"sites": {"Zr1": {"Vzz_1e21_V_per_m2": -3.21, "asymmetry": 0.0, "isotope": "91Zr", "quadrupole_coupling_size_MHz": 13.7, "highest_NQR_line_MHz": 4.1}, "Zr2": {"Vzz_1e21_V_per_m2": -0.49, "asymmetry": 0.0, "isotope": "91Zr", "quadrupole_coupling_size_MHz": 2.07, "highest_NQR_line_MHz": 0.621}, "Mn": {"Vzz_1e21_V_per_m2": -1.27, "asymmetry": 0.0, "Vzz_axis": "along c", "isotope": "55Mn", "quadrupole_coupling_size_MHz": 10.1, "highest_NQR_line_MHz": 3.04}, "Ag": {"Vzz_1e21_V_per_m2": -6.73, "asymmetry": 0.0}}}, "structure": {"cell": {"a": 3.11, "c": 11.988}, "sites": [["Zr", "1a", 0, 0, 0], ["Zr", "2g", 0, 0, 0.3234], ["Mn", "2h", 0.5, 0.5, 0.1652], ["Ag", "1d", 0.5, 0.5, 0.5]], "relaxed_in": "r²SCAN", "starting_structure": "a guess, made by putting other elements into a known structure and scaling its cell"}, "ground_state": {"method": "r²SCAN", "program": "dft", "energy_above_hull_meV_per_atom": 91, "magnetic_order": "ferrimagnetic", "kind_of_order_is_decided_in_this_method": false}, "notes_on_the_results": {"notes": ["By Löwdin's projections, Mn's d orbitals hold 5.55 electrons, and dxy + dx²−y² − (dxz + dyz)/2 − dz² is −0.01, with z along the axis of Vzz. These counts move charge from anions to cations, so they compare only between sites with like neighbours, and to about 0.03 electron. A positive imbalance makes Vzz more positive, but uneven p orbitals, which aren't counted, often outweigh it.", "At Zr1, Zr2 and Ag, a coarser mesh of k-points may change the gradient by up to a quarter, or by 0.04 × 10²¹ V/m² where it is small.", "The remaining notes are on the crystal's structure and ground state.", "The crystal's relaxation moved far from the starting structure.", "The magnetic order is undecided, since the lowest states are too close to rank with confidence."]}, "run_times": {"this_property": ["r²SCAN single point with electric field gradients, 2 runs (6 atoms, spin-polarised): 43 s (1,600 k-points) and 58 s (3,380 k-points) on 16 vCPUs (AMD EPYC).", "r²SCAN single point (6 atoms, 784 k-points, spin-polarised): 81 s on 4 vCPUs (AMD EPYC).", "Together these used 32 vCPU-minutes."]}}